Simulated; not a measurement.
{"formula": "BaZn2As2", "space_group": "Pnma", "property": "relaxed structure and ground state", "method": {"name": "SCAN", "program": "VASP 6.6.1", "in_general": "The crystal is relaxed with density functional theory in VASP, a plane-wave PAW code, using SCAN, a meta-GGA functional, with spin. DFT starts from a learned potential's guess (PET-MAD or PET-OMat) where that lies near the starting structure, and from the starting structure too where the guess goes far. A few collinear magnetic orders are tried wherever a moment survives, and the relaxation keeps the starting symmetry unless such an order lowers it. All this is at 0 K, for perfectly ordered crystals, without zero-point energy, spin–orbit coupling, a Hubbard U or long-range dispersion forces. VASP gives the energies, forces and stresses, and our own optimiser moves the atoms and the cell, with the stress corrected for the finite cutoff."}, "structure": {"cell": {"a": 10, "b": 4.235, "c": 10.836}, "sites": [["Ba", "4c", 0.2475, 0.25, 0.3265], ["Zn", "4c", 0.0476, 0.25, 0.617], ["Zn", "4c", 0.0986, 0.25, 0.0502], ["As", "4c", 0.3508, 0.25, 0.0401], ["As", "4c", 0.4783, 0.25, 0.6594]], "relaxed_in": "SCAN", "starting_structure": "a measured one from the Crystallography Open Database", "before_relaxation": {"space_group": "Pnma", "cell": {"a": 10.01, "b": 4.246, "c": 10.91}, "sites": [["Ba", "4c", 0.2465, 0.25, 0.3248], ["Zn", "4c", 0.0498, 0.25, 0.6154], ["Zn", "4c", 0.0964, 0.25, 0.05], ["As", "4c", 0.348, 0.25, 0.0386], ["As", "4c", 0.4792, 0.25, 0.6618]]}}, "values": {"volume_Å3_per_atom": 22.94, "density_g_per_cm3": 6.05, "formation_energy_eV_per_atom": -0.782, "band_gap_eV": 0.46, "least_direct_gap_eV": 0.46, "magnetic_order": "none"}, "measured": ["Measured at an unlisted temperature: a = 10.010 Å, b = 4.246 Å and c = 10.910 Å (Zeitschrift für Naturforschung B 33, 151, 1978; COD 7221354). The relaxed volume is 1.0% smaller. In the measured cell, the relaxed fractional coordinates put every atom within 0.04 Å of its measured place."], "notes_on_the_results": {"notes": ["Relaxed BaZn₂As₂: space group Pnma, 20 atoms in the primitive cell, 22.94 Å³ per atom, 6.05 g/cm³", "Neighbours: Ba has 7 As at 3.27 to 3.59 Å and 3 Zn (1 at 3.34 and 2 at 3.57 Å) [2 more As at 4.22 to 4.28 Å]. Zn1 has 4 As (2 at 2.49, 1 at 2.52 and 1 at 2.60 Å) [ZnAs₄, with angles of 95, 115 and 116°]. Zn2 has 4 As (1 at 2.52, 2 at 2.54 and 1 at 2.57 Å) and 2 Zn at 3.09 Å [ZnAs₄ tetrahedron, angles 106 to 115°]. As1 has 4 Zn (2 at 2.49, 1 at 2.52 and 1 at 2.60 Å) and 3 Ba (1 at 3.27 and 2 at 3.29 Å). As2 has 4 Zn (1 at 2.52, 2 at 2.54 and 1 at 2.57 Å) and 4 Ba (2 at 3.47 and 2 at 3.59 Å).", "Formation energy: −0.782 eV per atom, from bcc Ba (space group Im-3m), hcp Zn (space group P6_3/mmc) and grey As (space group R-3m).", "Magnetism: no moments survive from a start with parallel spins.", "Band gap (SCAN): 0.46 eV, direct, at Γ."]}, "run_times": {"this_calculation": ["VASP, SCAN single point (20 atoms, 12 k-points, spin-polarised, light settings): 16 min on 4 vCPUs (AMD EPYC).", "VASP, SCAN single point, 2 runs (20 atoms): 8.4 min (40 k-points) and 11 min (48 k-points) on 16 vCPUs (AMD EPYC).", "The learned potential PET-OMat, finite-difference Hessian to precondition DFT's relaxation (20 atoms): 8 s on 4 vCPUs (Intel Xeon).", "VASP, SCAN relaxation (20 atoms, 24 k-points, 3 steps): 19 min on 16 vCPUs (AMD EPYC).", "VASP, SCAN single point with band energies (20 atoms, 40 k-points, bands at 105 k-points): 49 min on 16 vCPUs (AMD EPYC).", "Together these used 24 vCPU-hours."]}}